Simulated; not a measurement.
{"formula": "MgFe2(PO4)2", "space_group": "P1", "property": "electric field gradients and quadrupole couplings", "method": {"name": "r²SCAN+U (U = 2.5 eV on Fe)", "program": "dft", "known_error": "In our tests on 74 crystals, none a known magnet or with a U, 83 quadrupole couplings lay typically 10% from the measured ones, but small ones can be far off, and in four salts with nearly degenerate d orbitals Fe's Mössbauer splittings were mostly 1.6 to 3 times too large."}, "notes": ["The gradients are for atoms at rest. Vzz is the tensor's principal value of largest size. A coupling is the size of eQVzz/h, for the isotope's tabulated quadrupole moment Q (Stone, IAEA, INDC(NDS)-0833, 2021). A site's number counts its element's sites in the structure's order.", "The gradients are those of the magnetic state, whose order, uneven filling of the orbitals or slight distortion can give a site a gradient or an asymmetry that the structure's symmetry forbids. Where it makes a site's atoms differ, the largest is given. An NQR line leaves out the hyperfine field of that order, which would split it.", "The remaining notes are on the crystal's structure and ground state.", "In our tests on oxides, the gap in r²SCAN with a U missed measured ones by 0.5 eV on average, and was about as often too wide as too narrow.", "r²SCAN+U can choose the wrong magnetic order, or give one to a crystal that really has none."], "caution": "The crystal's structure or ground state is in some doubt; see the notes after the results.", "structure": {"cell": {"a": 4.986, "b": 5.132, "c": 6.54, "alpha": 74.91, "beta": 87.43, "gamma": 67.2}, "sites": [["Mg", "1a", 0, 0, 0], ["Fe", "1a", 0.2293, 0.2887, 0.3586], ["Fe", "1a", 0.6544, 0.7954, 0.747], ["P", "1a", 0.3198, 0.4079, 0.8433], ["P", "1a", 0.5993, 0.6791, 0.2756], ["O", "1a", 0.1148, 0.7362, 0.7689], ["O", "1a", 0.1995, 0.2625, 0.0402], ["O", "1a", 0.3011, 0.6762, 0.2246], ["O", "1a", 0.333, 0.2319, 0.6812], ["O", "1a", 0.5612, 0.8789, 0.4261], ["O", "1a", 0.6327, 0.3889, 0.8812], ["O", "1a", 0.7178, 0.8057, 0.0682], ["O", "1a", 0.8104, 0.3692, 0.3843]], "relaxed_in": "r²SCAN+U (U = 2.5 eV on Fe)", "starting_structure": "a calculated one from the Materials Project"}, "values": {"sites": {"Mg": {"Vzz_1e21_V_per_m2": 2.91, "asymmetry": 0.41, "Vzz_axis": "at 73° to its shortest bond (to O)", "isotope": "25Mg", "quadrupole_coupling_size_MHz": 14.0, "highest_NQR_line_MHz": 4.07}, "Fe1": {"Vzz_1e21_V_per_m2": 18.6, "asymmetry": 0.21}, "Fe2": {"Vzz_1e21_V_per_m2": 18.5, "asymmetry": 0.33}, "P1": {"Vzz_1e21_V_per_m2": 1.34, "asymmetry": 0.62}, "P2": {"Vzz_1e21_V_per_m2": -1.27, "asymmetry": 0.37}, "O1": {"Vzz_1e21_V_per_m2": 8.6, "asymmetry": 0.62, "isotope": "17O", "quadrupole_coupling_size_MHz": 5.32, "highest_NQR_line_MHz": 1.5}, "O2": {"Vzz_1e21_V_per_m2": 9.13, "asymmetry": 0.66, "isotope": "17O", "quadrupole_coupling_size_MHz": 5.65, "highest_NQR_line_MHz": 1.58}, "O3": {"Vzz_1e21_V_per_m2": 8.67, "asymmetry": 0.54, "isotope": "17O", "quadrupole_coupling_size_MHz": 5.37, "highest_NQR_line_MHz": 1.53}, "O4": {"Vzz_1e21_V_per_m2": 8.69, "asymmetry": 0.62, "isotope": "17O", "quadrupole_coupling_size_MHz": 5.38, "highest_NQR_line_MHz": 1.52}, "O5": {"Vzz_1e21_V_per_m2": 8.86, "asymmetry": 0.55, "isotope": "17O", "quadrupole_coupling_size_MHz": 5.49, "highest_NQR_line_MHz": 1.56}, "O6": {"Vzz_1e21_V_per_m2": 8.7, "asymmetry": 0.64, "isotope": "17O", "quadrupole_coupling_size_MHz": 5.38, "highest_NQR_line_MHz": 1.51}, "O7": {"Vzz_1e21_V_per_m2": 9.77, "asymmetry": 0.53, "isotope": "17O", "quadrupole_coupling_size_MHz": 6.05, "highest_NQR_line_MHz": 1.73}, "O8": {"Vzz_1e21_V_per_m2": 8.16, "asymmetry": 0.5, "isotope": "17O", "quadrupole_coupling_size_MHz": 5.05, "highest_NQR_line_MHz": 1.45}}}, "ground_state": {"method": "r²SCAN+U", "program": "dft", "energy_above_hull_meV_per_atom": 37, "magnetic_order": "antiferromagnetic"}, "notes_on_the_results": {"notes": ["The remaining notes are on the crystal's structure and ground state.", "The electrons with a U may settle in several states, and this is the lowest that a search found in this cell."]}, "run_times": {"this_property": ["r²SCAN+U single point with electric field gradients (26 atoms, 140 k-points, spin-polarised): 96 s on 16 vCPUs (AMD EPYC)."]}}